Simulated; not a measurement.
{"formula": "NaLa2GaS5", "space_group": "Cmc2_1", "property": "orbital make-up of the electronic states", "method": {"name": "r²SCAN, with Löwdin's projections of the states", "program": "our DFT code", "known_error": "In our tests on 61 crystals, our DFT code and VASP agreed within 0.05 eV on a centre and 1 point on a share nine times in ten, but another choice of orbitals often changes a share by 10 to 60% of itself, and typically moves a centre by 0.1 eV, or by 0.3 for an early metal's d and 0.7 for a metal's p."}, "notes": ["Our DFT code projects the states on free atoms' orbitals, made orthogonal by Löwdin's method, and our own script averages over energy, so counts and shares are approximate.", "A shell's centre is the mean energy of the middle 80% of its filled states, over all its element's atoms, and its marks are the means around their 10% and 90% points. Its count includes its share of the bonds, so a formally empty shell has one too.", "Energies are from the valence-band top, and states are counted down to −12 eV, or −17 for La 5d, Ga 4s, Ga 4p and S 3p. A shell may have gaps between its marks, so its centre is a mean and needn't be a level. Weight in a distant band can pull a mark far out, and the centre too.", "The shares of the highest filled and the lowest empty state are means over any states that are degenerate with them. Those within 0.3 eV can differ, since a flatter band nearby can outweigh that state.", "The rest of the states lies in shells that aren't named, such as most elements' outer s, or in no orbital, as between the atoms. Most metals' empty p shells aren't projected on, so their neighbours' counts and shares take in part of that weight.", "The d shell of La is wide enough to take in part of the neighbours' states, so its weight in the filled states can be too high.", "The f shell of La is empty in the free atom, so its count is mixed in from other states, and its weight in the filled states depends much on the projection.", "r²SCAN puts the empty f levels of La too low, so their share of the lowest empty states can be too high.", "The remaining notes are on the crystal's structure and ground state.", "The gap in r²SCAN is typically 20 to 30% too narrow, by our tests."], "structure": {"cell": {"a": 3.956, "b": 17.425, "c": 11.784}, "sites": [["Na", "4a", 0, 0.2056, 0], ["La", "4a", 0, 0.1197, 0.3342], ["La", "4a", 0, 0.1343, 0.7048], ["Ga", "4a", 0, 0.4413, 0.5749], ["S", "4a", 0, 0.04, 0.971], ["S", "4a", 0, 0.2906, 0.3339], ["S", "4a", 0, 0.3239, 0.6625], ["S", "4a", 0, 0.3602, 0.0133], ["S", "4a", 0, 0.4949, 0.2434]], "relaxed_in": "r²SCAN", "starting_structure": "a calculated one from the Alexandria database"}, "values": {"filled_shells": {"La 5d": {"electrons_per_atom": 1.7, "centre_eV": null, "lower_mark_eV": null, "upper_mark_eV": -1.0}, "La 4f": {"electrons_per_atom": 0.2, "centre_eV": -1.37, "lower_mark_eV": -4.4, "upper_mark_eV": -0.5}, "Ga 4s": {"electrons_per_atom": 1.0, "centre_eV": -7.47, "lower_mark_eV": -13.0, "upper_mark_eV": -4.4}, "Ga 4p": {"electrons_per_atom": 1.7, "centre_eV": null, "lower_mark_eV": null, "upper_mark_eV": -2.0}, "S 3p": {"electrons_per_atom": 4.8, "centre_eV": -1.94, "lower_mark_eV": -4.1, "upper_mark_eV": -0.6}}, "shares_within_0.3_eV_of_the_valence_band_top_percent": {"S 3p": 91, "La 5d": 3, "La 4f": 2, "Ga 4p": 1, "the rest": 3}, "shares_within_0.3_eV_of_the_conduction_band_bottom_percent": {"La 5d": 51, "Ga 4s": 15, "S 3p": 11, "Ga 4p": 8, "La 4f": 5, "the rest": 9}, "shares_of_the_highest_filled_state_percent": {"S 3p": 94, "La 5d": 2, "La 4f": 1, "Ga 4p": 1, "the rest": 2}, "shares_of_the_lowest_empty_state_percent": {"La 5d": 52, "Ga 4s": 16, "S 3p": 13, "Ga 4p": 8, "La 4f": 3, "the rest": 8}}, "ground_state": {"method": "r²SCAN", "program": "our DFT code", "energy_above_hull_meV_per_atom": 27, "magnetic_order": "none"}, "notes_on_the_results": {"notes": ["Part of La 5d lies far down, among the s bands, which pull its lower mark down to −11.5 eV, and can pull its centre too, which comes out at −3.22 eV, so neither is given as a value.", "Part of Ga 4p lies far down, among the s bands, which pull its lower mark down to −12.7 eV, and can pull its centre too, which comes out at −6.12 eV, so neither is given as a value."]}, "run_times": {"this_property": ["Our DFT code, r²SCAN single point with density of states (18 atoms, 147 k-points, 980-point k-mesh for the density of states): 2.3 min on 16 vCPUs (Intel Xeon)."]}}